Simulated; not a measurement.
{"formula": "ScMg2", "space_group": "I4/mmm", "property": "Bader charges", "method": {"name": "r²SCAN, with Bader's analysis of the density", "program": "our DFT code", "known_error": "In our tests on over 100 crystals, our DFT code's and VASP's mean charges of an element differed by 0.01 e in the median, and by about 0.3 e at most, in perchlorates, where our DFT code's match a calculation with all the electrons."}, "notes": ["A Bader charge is not an oxidation state: in a salt it's usually smaller, and in an alloy it also counts how the atoms share the space.", "Our own script averages the atoms' charges, and gives any maximum of the density on a bond between two like atoms of a non-metal or metalloid to those atoms.", "Electrons between the atoms, as in an electride, count as an atom's unless the density has a maximum there."], "structure": {"cell": {"a": 3.214, "c": 13.381}, "sites": [["Sc", "2a", 0, 0, 0], ["Mg", "4e", 0, 0, 0.3314]], "relaxed_in": "r²SCAN", "starting_structure": "a calculated one from the Alexandria database"}, "values": {"mean_charges_e": {"Sc": 0.79, "Mg": -0.4}, "mean_basin_volumes_Å3": {"Sc": 18.9, "Mg": 25.1}}, "ground_state": {"method": "r²SCAN", "program": "our DFT code", "energy_above_hull_meV_per_atom": 6, "magnetic_order": "none"}, "run_times": {"this_property": ["Our DFT code, r²SCAN single point with Bader charges (3 atoms, 3,087 k-points): 9 s on 4 vCPUs (AMD EPYC)."]}}